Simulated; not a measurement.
{"step": "Si2Cl6* → 2 SiCl3*", "covered_by": "Si*, 21 in the cell, or 13.7 a nm²", "face": "NbSi₂(10-12)", "about": "Part of a network of reactions for the thermal atomic layer deposition of NbSi2 on itself. The slab was cut from the crystal at rev-vdW-DF2's lattice (a = 4.810, c = 6.607 Å), and is 7.6 Å thick, with its lowest 52% of atoms held and Si outermost. In rev-vdW-DF2 it had the lowest surface energy, by only 1 to 3%, of 24 endings of 6 low-index faces that aren't polar, each in its smallest cell, at chemical potentials midway between those of the film's equilibria with its two neighbouring solids. In rev-vdW-DF2's tests of this slab with Cl, CO and an adatom, a finer k-mesh than the energies' moved an energy of adsorption by up to 0.006 eV (0.5%), a wider cell (where the site was the same) by 0.01 eV (1.0%), and more held layers by 0.03 eV (2.5%), where the percentages are of those energies' mean size.", "method": "Plane-wave PAW DFT in our DFT code. rev-vdW-DF2 made the structures and vibrations, from starts that learned potentials proposed, and r²SCAN+rVV10, optB88-vdW and RPBE are single points on those structures. optB88-vdW is close kin to rev-vdW-DF2, so their agreement shows little. RPBE has no dispersion, so it binds large fragments too weakly, to the slab and to each other. A star marks what is adsorbed. Energies are electronic, with no zero-point energy unless they say so. PET-MAD ran with D3 dispersion. The slab is Nb27Si60, with its lowest 45 atoms held, in a cell of 1.53 nm² by 30 Å, with a dipole correction. Its k-mesh is 2×2 shifted for structures and 3×3 shifted for energies, which are extrapolated from a Gaussian smearing of 0.2 eV. Each energy had a search for lower electronic states. rev-vdW-DF2's also tested for a magnet, and the other methods have spin only where it found one. In a bond or a structure the slab's atoms are marked (s) and the layer's (l), and z is from the slab's highest atom under the layer alone. Atoms count as bonded within 1.22 times the sum of their covalent radii plus 0.1 Å, and hollows of different stacking aren't told apart. Wavenumbers are with the slab held still, so by the reduced mass the stretch of a bond to one of its atoms is too low, by up to about half where that atom is much the lighter. The layer is held still too, so the stretch of a heavy atom's bond to one of its light atoms can be several times too low. The layer serves as the surface. Its atoms stay near their places in the lowest arrangement found in which all touch the slab, and none of the slab's moves by over about 1.8 Å. Each energy is taken against that layer alone. Whatever the equation names is added to the whole layer. Whether such a layer would form, or last at a process's temperature, isn't tested here. Each reactant and product is at its lowest found, in a cell of its own with the whole layer. But Si2Cl6* was sought by landing the free molecule, so a lower form may lie behind a barrier. A path may pass through such a form, and the values still count from the given one.", "the_layer_alone_in_rev-vdW-DF2": {"copies_by_their_bonds": {"Si to 1 Nb and 1 Si": 9, "Si to 1 Si": 4, "Si to 2 Nb and 2 Si": 2, "Si to 1 Nb and 3 Si": 2, "Si to 1 Nb and 2 Si": 2, "Si to 2 Nb and 1 Si": 1, "Si to 2 Si": 1}, "contacts_of_bonding_length_between_copies": {"Si–Si": 29}}, "search": "The learned potential PET-MAD began 36 scans and 80 guesses with the bonds half made, and refined the lowest. DFT tried 2 of its lowest paths, and a lower one may exist. Moves between sites are taken to be faster than the step.", "known_errors": ["Against 15 barriers of small molecules on Ru, Rh, Ir and NiAl, derived from measurements (three are those of functionals that match molecular beams, one of them RPBE), the mean absolute error was 0.41 eV (46% of the mean size) in rev-vdW-DF2, 0.50 (55%) in r²SCAN+rVV10, 0.35 (39%) in optB88-vdW and 0.16 (18%) in RPBE. On average rev-vdW-DF2 put the 7 from the gas 0.56 eV (77%) too low, the 5 splittings on the surface 0.29 eV (31%) too low and the 3 recombinations 0.28 eV (22%) too high. In rev-vdW-DF2, 29 differences between them of over 0.2 eV (0.87 on average) were 58% off, and 86% had the right sign. So rev-vdW-DF2 missed our pass mark (0.2 eV and 25%, with differences under 50% off and 85% right in sign). RPBE met it. Trends between faces are barely tested. No measured case had a halogen, a precursor or a large ligand, or was on Mo or a silicide.", "That check is of clean faces. Among spectators only two values were checked, water's binding among O on Ru and CO's barrier to burning among O on Rh (with 0.44 of a layer, against the measured 0.5), and the mean absolute error was 0.18 eV (20% of the mean size) in rev-vdW-DF2, 0.33 (37%) in r²SCAN+rVV10, 0.18 (21%) in optB88-vdW and 0.27 (30%) in RPBE. These are too few for a pass.", "A lower arrangement may exist. A fragment that is no step's reactant has seldom had such a start.", "Of 161 random states and tops on covered faces, a search twice as long from another seed found one lower by over 0.1 eV for 29 (18%), by 1.12 eV at most, and only a higher one for 25. It found one for 1 of the 2 that had none.", "In 14 random cases with no spin in the narrower cells, VASP's r²SCAN+rVV10 gave the saddles' heights over their two ends within 0.008 eV of this program's on average (1.0% of their mean size), and 0.04 eV at worst."], "outcome": "The top is a saddle that was converged on DFT's forces, with a negative curvature along its mode. DFT relaxations from its two sides gave the structures before and after it. Those could stop at 0.05 eV/Å, so either may be a shelf and no true minimum. It's the highest point of a path of several stages, not all of which DFT followed.", "top_above_the_reactants_eV": {"covered": {"rev-vdW-DF2": 0.64, "r²SCAN+rVV10": 0.81, "optB88-vdW": 0.58, "RPBE": 0.95, "range": "0.37 eV, 50% of their mean size (0.23 eV without RPBE)"}}, "top_above_the_free_molecule_eV": {"covered": {"rev-vdW-DF2": 0.03, "r²SCAN+rVV10": 0.21, "optB88-vdW": -0.21, "RPBE": 1.34, "range": "1.55 eV, 346% of their mean size (0.42 eV without RPBE)", "signs": "differ"}}, "rates": {"about": "By transition-state theory, at kT/h over the highest in free energy of the top and the two sides, with no tunnelling, diffusion or count of equivalent paths. Where two fragments meet, a constant is per site, and is to be multiplied by both coverages. The adsorbate's atoms vibrate harmonically on a rigid slab, with imaginary modes and those under 50 cm⁻¹ raised to that, which understates the entropy of what is loosely bound. They leave out the layer's own vibrations and the entropy of its arrangements. The products apart have no energy here, so no rise to them is counted.", "°C": [200, 300, 400], "forward": {"rev-vdW-DF2_zero_point_change_to_the_top_eV": -0.04, "rev-vdW-DF2_prefactor_over_the_top_at_300_°C_per_s": "1.8e+12", "log10_rate_constant_per_s": {"rev-vdW-DF2": [5.8, 7.0, 7.8], "r²SCAN+rVV10": [4.1, 5.5, 6.6], "optB88-vdW": [6.5, 7.5, 8.3], "RPBE": [2.6, 4.3, 5.5], "range": [3.9, 3.2, 2.8], "range_without_RPBE": [2.4, 2.0, 1.7]}}, "from_the_gas": {"about": "Of an ideal gas that is trapped at every collision, and then either leaves or takes this step, on 15 sites a nm².", "collisions_per_site_and_s_at_10_Pa": [4900.0, 4500.0, 4100.0], "log10_chance_per_collision": {"rev-vdW-DF2": [-5.2, -5.0, -4.8], "r²SCAN+rVV10": [-7.2, -6.6, -6.2], "optB88-vdW": [-2.7, -2.9, -3.1], "RPBE": [-19.2, -16.5, -14.6], "range": [16.5, 13.6, 11.5], "range_without_RPBE": [4.5, 3.7, 3.1]}}}, "in_rev-vdW-DF2": {"apart": {"Si2Cl6*": "no bond to the slab"}, "along_the_path": {"before": {"eV_against_the_top_on_the_structures_mesh": -0.22, "parting_Si2–Si5_Å": 2.42, "bonded": "Si to 1 Si"}, "top": {"eV_against_the_top_on_the_structures_mesh": 0.0, "parting_Si2–Si5_Å": 2.82, "bonded": "Si to 1 Si"}, "after": {"eV_against_the_top_on_the_structures_mesh": -1.01, "parting_Si2–Si5_Å": 3.64, "bonded": "Si to 1 Si (×2)"}}, "at_the_top": {"bonds_to_the_slab_Å": {"Si2–Si(l)": [2.32]}, "own_bonds_Å": {"Cl1–Si2": 2.07, "Si2–Cl3": 2.14, "Si2–Cl4": 2.07, "Si2–Si5": 2.82, "Si5–Cl6": 2.14, "Si5–Cl7": 2.08, "Si5–Cl8": 2.15}, "bader_charge_e": -0.61, "bader_charges_e": {"Cl1": -0.72, "Si2": 1.99, "Cl3": -0.73, "Cl4": -0.71, "Si5": 1.73, "Cl6": -0.73, "Cl7": -0.71, "Cl8": -0.73}, "work_function_eV": {"the_layer_alone": 4.68, "with_it": 5.67}, "wavenumbers_cm-1": "79i 15 21 31 42 60 66 77 83 103 108 128 141 174 177 185 227 277 375 400 430 490 506 551", "structure_Å": "Cl1 0.00 0.00 6.07; Si2 -1.24 -1.05 4.79; Cl3 0.06 -2.64 4.20; Cl4 -2.72 -2.17 5.71; Si5 -3.10 1.00 5.29; Cl6 -2.96 3.10 4.90; Cl7 -3.34 0.99 7.36; Cl8 -5.06 0.46 4.59; Si(l) -1.60 0.03 2.77"}}, "notes": ["Si2Cl6* is taken as it lands from the gas, with no full bond from its Si to the slab. A form with one may be much lower, and may be the one in which it lands on another face.", "The clean face's top is no saddle.", "The two faces' tops are bound in unlike ways, so their difference includes a change of path.", "In RPBE the reactant lies above the free molecule at this structure, so barriers and rates from that state mean little there."], "run_times": ["a search for a fragment's layers with the learned potential PET-MAD (120 atoms): 4,608 s on 16 vCPUs (AMD EPYC).", "anneals by molecular dynamics, and relaxations with a learned potential, and not DFT (108 atoms): 109 s on one shared H100.", "relaxations with a learned potential, and not DFT (108 atoms): 1 s on one shared H100.", "rev-vdW-DF2 relaxation of a slab in our DFT code, 5 runs (108 atoms): 69 to 201 s each on 16 vCPUs (AMD EPYC, Intel Xeon).", "rev-vdW-DF2 single point on a slab in our DFT code, with a search for lower electronic states, 4 runs (108 to 116 atoms): 62 to 458 s each on 16 vCPUs (AMD EPYC, Intel Xeon).", "a search for a fragment's poses with the learned potential PET-MAD (116 atoms): 1,005 s on 16 vCPUs (Intel Xeon).", "a search for a step's saddles with the learned potential PET-MAD (116 atoms): 7,720 s on 16 vCPUs (Intel Xeon).", "rev-vdW-DF2 search for a saddle and its ends in our DFT code, with the learned potential PET-MAD choosing the steps (116 atoms): 2,007 s on 16 vCPUs (Intel Xeon).", "r²SCAN+rVV10 single point on a slab in our DFT code, with a search for lower electronic states, 2 runs (108 to 116 atoms): 335 to 448 s each on 16 vCPUs (Intel Xeon).", "optB88-vdW single point on a slab in our DFT code, with a search for lower electronic states, 2 runs (108 to 116 atoms): 60 to 114 s each on 16 vCPUs (AMD EPYC, Intel Xeon).", "RPBE single point on a slab in our DFT code, with a search for lower electronic states, 2 runs (108 to 116 atoms): 68 to 117 s each on 16 vCPUs (Intel Xeon).", "rev-vdW-DF2 force constants of an adsorbate by finite differences in our DFT code, 2 runs (116 atoms): 388 to 1,417 s each on 16 vCPUs (AMD EPYC, Intel Xeon)."]}